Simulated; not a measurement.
{"formula": "Sr5O4", "space_group": "I4/m", "property": "Bader charges", "method": {"name": "r²SCAN, with Bader's analysis of the density", "program": "our DFT code", "known_error": "In our tests on over 100 crystals, our DFT code's and VASP's mean charges of an element differed by 0.01 e in the median, and by about 0.3 e at most, in perchlorates, where our DFT code's match a calculation with all the electrons."}, "notes": ["Sites are numbered by element in the order of the structure's list, and are given only where an element's atoms differ by 0.05 e or more.", "A Bader charge is not an oxidation state: in a salt it's usually smaller, and in an alloy it also counts how the atoms share the space.", "Our own script averages the atoms' charges, and gives any maximum of the density on a bond between two like atoms of a non-metal or metalloid to those atoms."], "caution": "The crystal's structure or ground state is in some doubt; see the notes after the results.", "values": {"mean_charges_e": {"Sr": 1.4, "O": -1.55}, "charges_of_unlike_sites_e": {"Sr1": 1.25, "Sr2": 1.44}, "mean_basin_volumes_Å3": {"Sr": 19.4, "O": 18.1}, "electrons_outside_the_atoms_per_formula_unit": 0.82}, "structure": {"cell": {"a": 8.327, "c": 5.234}, "sites": [["Sr", "2a", 0, 0, 0], ["Sr", "8h", 0.1888, 0.3902, 0], ["O", "8h", 0.1012, 0.6986, 0]], "relaxed_in": "r²SCAN", "starting_structure": "a calculated one from the Alexandria database"}, "ground_state": {"method": "r²SCAN", "program": "our DFT code", "energy_above_hull_meV_per_atom": 94, "magnetic_order": "none"}, "notes_on_the_results": {"notes": ["The density has maxima away from the nuclei, whose 0.82 electrons per formula unit belong to no atom.", "The basins leave out 6% of the cell, where the density is under 0.001 electrons per bohr³ or belongs to no atom.", "The remaining notes are on the crystal's structure and ground state.", "In r²SCAN, a gap as narrow as this crystal's is often half the real one, or less."]}, "run_times": {"this_property": ["Our DFT code, r²SCAN single point with Bader charges (9 atoms, 500 k-points): 16 s on 4 vCPUs (AMD EPYC)."]}}